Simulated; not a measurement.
{"formula": "CaZn2", "space_group": "P6_3/mmc", "property": "Bader charges", "method": {"name": "r²SCAN, with Bader's analysis of the density", "program": "our DFT code", "known_error": "In our tests on over 100 crystals, our DFT code's and VASP's mean charges of an element differed by 0.01 e in the median, and by about 0.3 e at most, in perchlorates, where our DFT code's match a calculation with all the electrons."}, "notes": ["Sites are numbered by element in the order of the structure's list, and are given only where an element's atoms differ by 0.05 e or more.", "A Bader charge is not an oxidation state: in a salt it's usually smaller, and in an alloy it also counts how the atoms share the space.", "Our own script averages the atoms' charges, and gives any maximum of the density on a bond between two like atoms of a non-metal or metalloid to those atoms.", "Electrons between the atoms, as in an electride, count as an atom's unless the density has a maximum there.", "The remaining notes are on the crystal's structure and ground state.", "A real form can lie above another if it is made at high pressure or temperature. DFT can also misrank two forms, as r²SCAN puts rutile above anatase, and hcp Co above bcc."], "caution": "The crystal's structure or ground state is in some doubt; see the notes after the results.", "structure": {"cell": {"a": 5.534, "c": 8.808}, "sites": [["Ca", "4f", "1/3", "2/3", 0.0577], ["Zn", "2a", 0, 0, 0], ["Zn", "6h", 0.8351, 0.6702, 0.25]], "relaxed_in": "r²SCAN", "starting_structure": "a calculated one from the Materials Project"}, "values": {"mean_charges_e": {"Ca": 1.29, "Zn": -0.65}, "charges_of_unlike_sites_e": {"Zn1": -0.71, "Zn2": -0.63}, "mean_basin_volumes_Å3": {"Ca": 14.5, "Zn": 21.9}}, "ground_state": {"method": "r²SCAN", "program": "our DFT code", "energy_above_hull_meV_per_atom": 21, "magnetic_order": "none"}, "notes_on_the_results": {"notes": ["The remaining notes are on the crystal's structure and ground state.", "The crystal lies 21 meV per atom above another structure of this formula, one from the Materials Project in space group Imma."]}, "run_times": {"this_property": ["Our DFT code, r²SCAN single point with Bader charges (12 atoms, 486 k-points): 21 s on 4 vCPUs (AMD EPYC)."]}}